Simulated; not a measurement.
{"material": "amorphous Zr₀.₆Ca₀.₄O₁.₆ on InGaP₂", "family": "amorphous insulators on silicon, germanium and other cubic channels", "design": {"channel": "InGaP2", "host": "Zr", "guest": "Ca", "share": 0.4, "nitrogen": 0}, "what": "one periodic stack of amorphous Zr₀.₆Ca₀.₄O₁.₆ and InGaP₂(001), with two interfaces", "formula": "Ca20Ga24In24Zr30O92P40", "method": "A stack is periodic, with two abrupt interfaces on InGaP₂(001), and has no native oxide, interlayer, hydrogen or fixed charge. Both of the channel's faces end in Ga and In. The insulator has just enough extra anions to take the electrons of the faces' cut bonds. The channel is an unstrained, ordered cell of eight atoms, and not a random alloy. The insulator was melted and quenched between the faces by the learned potential PET-MAD, with every mass set to 25 u, under restraints that keep the channel whole, its back bonds free of anions, the anions apart and the film unpolarised. Then r²SCAN relaxed it for up to about eight steps at one k-point, with the channel's inner planes held, and lined up the two sides by the potentials at their atoms. The insulator's edges are medians over 6 cells of the glass alone, which PET-MAD quenched and r²SCAN relaxed. They are from PBE0 with 1/ε∞ of exact exchange, in one snapshot of PET-MAD's zero-point and 300 K vibrations. The channel's edges are HSE06's at r²SCAN's lattice, with the valence edge raised as spin–orbit coupling raises r²SCAN's. The code is our DFT code, but for the channel's lattice and spin–orbit shift and the glass's ε∞, which are VASP's.", "check_against_measurements": {"summary": "This method failed its check, against internal photoemission from one group on 12 channels and photoemission from seven groups on silicon. Between channels, a change in the insulator's conduction edge over the channel's valence edge was 0.68 eV off (root mean square), where 0.5 was allowed and predicting no change gives 0.70. A change of insulator was 0.69 eV off for electrons, against 0.64, and 0.87 for holes, against 0.92. Without silica, both were about twice as far off as predicting no change. Against internal photoemission, the conduction edges of insulators other than silica lay 0.5 eV too low on silicon, on average, and 0.5 eV too high on germanium. Barriers for holes were 0.7 eV too high on average, and Al₂O₃'s and HfO₂'s on silicon 0.9 to 2.3 eV too high. Nine of the alloy channels weren't compared, SiGe among them. The channel's gap, which the barrier for electrons subtracts, is unchecked, as are the density, the permittivity and the bonds.", "properties": {}}, "caveats": ["The potential feels no long-range field, and it sets where the ions near the interface end up, and so the interface's dipole. Melting eight pairs again in r²SCAN moved their mean barriers by up to 0.7 eV, and the standard errors leave that out.", "A stack has a gap if r²SCAN gives it over 0.3 eV at its one k-point. The others are averaged in, and the mean is unsound if they are the majority.", "By our own rule, a cell is partly crystallised if its cations' strongest Bragg peak is over half a perfect crystal's. Glassy ones have 0.15 to 0.4 of it, and some lie between.", "The hybrid's gaps of these glasses can miss those of real films by about 2 eV either way. Silica's is 9.9 eV against a measured 8.9 (Afanas'ev and Stesmans, 2000)."], "this_stack": {"electron_barrier_ev": 1.48, "hole_barrier_ev": 2.574, "r2scan_gap_at_one_k_point_ev": 2.069}, "mean_of_all_stacks": {"electron_barrier_ev": 1.69, "hole_barrier_ev": 2.365, "percent_with_a_gap": 100.0}, "partly_crystallised": false, "strongest_bragg_peak_of_the_cations": 0.277, "mean_atom_of_the_channel_faces": {"bonds_to_insulator_anions": 2.125, "bonds_to_insulator_cations": 0.125, "bonds_along_the_face": 0.0, "share_with_under_four_bonds": 0.062}, "largest_force_left_ev_angstrom": 0.133, "quench_ps": 14.1, "structure_from_learned_potential": {"lattice_angstrom": [[11.355, 0.0, 0.0], [0.0, 11.355, 0.0], [0.0, 0.0, 33.146]], "sites_fractional": [["Ga", 0.9824, 0.9943, 0.4337], ["In", 0.2869, 0.2845, 0.4326], ["Ga", 0.0131, 0.5155, 0.4243], ["In", 0.2409, 0.7393, 0.425], ["Ga", 0.4703, 0.9662, 0.4181], ["In", 0.7801, 0.2931, 0.4262], ["Ga", 0.5049, 0.5133, 0.4302], ["In", 0.7234, 0.7603, 0.4386], ["P", 0.1233, 0.3734, 0.3858], ["P", 0.3808, 0.131, 0.3869], ["P", 0.1019, 0.8756, 0.3891], ["P", 0.389, 0.626, 0.384], ["P", 0.6141, 0.3806, 0.3878], ["P", 0.8916, 0.1353, 0.3868], ["P", 0.613, 0.8637, 0.3816], ["P", 0.8777, 0.641, 0.391], ["Ga", 0.0062, 0.2527, 0.3426], ["In", 0.2425, 0.9999, 0.3448], ["Ga", 0.9938, 0.7519, 0.3441], ["In", 0.252, 0.5001, 0.3425], ["Ga", 0.5012, 0.2496, 0.3432], ["In", 0.7528, 0.0034, 0.3447], ["Ga", 0.4983, 0.746, 0.3403], ["In", 0.7538, 0.5077, 0.3446], ["P", 0.1144, 0.125, 0.2997], ["P", 0.3856, 0.375, 0.2997], ["P", 0.1144, 0.625, 0.2997], ["P", 0.3856, 0.875, 0.2997], ["P", 0.6144, 0.125, 0.2997], ["P", 0.8856, 0.375, 0.2997], ["P", 0.6144, 0.625, 0.2997], ["P", 0.8856, 0.875, 0.2997], ["Ga", 0.0, 0.0, 0.2569], ["In", 0.25, 0.25, 0.2569], ["Ga", 0.0, 0.5, 0.2569], ["In", 0.25, 0.75, 0.2569], ["Ga", 0.5, 0.0, 0.2569], ["In", 0.75, 0.25, 0.2569], ["Ga", 0.5, 0.5, 0.2569], ["In", 0.75, 0.75, 0.2569], ["P", 0.1144, 0.375, 0.2141], ["P", 0.3856, 0.125, 0.2141], ["P", 0.1144, 0.875, 0.2141], ["P", 0.3856, 0.625, 0.2141], ["P", 0.6144, 0.375, 0.2141], ["P", 0.8856, 0.125, 0.2141], ["P", 0.6144, 0.875, 0.2141], ["P", 0.8856, 0.625, 0.2141], ["Ga", 0.0, 0.25, 0.1713], ["In", 0.25, 0.0, 0.1713], ["Ga", 0.0, 0.75, 0.1713], ["In", 0.25, 0.5, 0.1713], ["Ga", 0.5, 0.25, 0.1713], ["In", 0.75, 0.0, 0.1713], ["Ga", 0.5, 0.75, 0.1713], ["In", 0.75, 0.5, 0.1713], ["P", 0.1144, 0.125, 0.1285], ["P", 0.3856, 0.375, 0.1285], ["P", 0.1144, 0.625, 0.1285], ["P", 0.3856, 0.875, 0.1285], ["P", 0.6144, 0.125, 0.1285], ["P", 0.8856, 0.375, 0.1285], ["P", 0.6144, 0.625, 0.1285], ["P", 0.8856, 0.875, 0.1285], ["Ga", 0.9972, 0.0015, 0.0869], ["In", 0.2545, 0.2463, 0.0862], ["Ga", 0.0036, 0.4953, 0.0867], ["In", 0.2641, 0.7356, 0.084], ["Ga", 0.5085, 0.992, 0.0867], ["In", 0.7529, 0.2478, 0.0855], ["Ga", 0.4989, 0.5021, 0.0845], ["In", 0.7483, 0.751, 0.0823], ["P", 0.1247, 0.3773, 0.0445], ["P", 0.3971, 0.1182, 0.0466], ["P", 0.1198, 0.8804, 0.0455], ["P", 0.3984, 0.6183, 0.0375], ["P", 0.6213, 0.3793, 0.0427], ["P", 0.8887, 0.1214, 0.0422], ["P", 0.6215, 0.8861, 0.0367], ["P", 0.8833, 0.6099, 0.0405], ["Ga", 0.0116, 0.2491, 0.0052], ["In", 0.2796, 0.9812, 0.0049], ["Ga", 0.0434, 0.712, 0.017], ["In", 0.2663, 0.4789, 0.9955], ["Ga", 0.5076, 0.2474, 0.0036], ["In", 0.7305, 0.0454, 0.9932], ["Ga", 0.5071, 0.7936, 0.984], ["In", 0.7789, 0.4517, 0.9944], ["Zr", 0.9216, 0.7977, 0.8082], ["O", 0.2398, 0.8654, 0.766], ["O", 0.1092, 0.1786, 0.9661], ["O", 0.4551, 0.6925, 0.538], ["Zr", 0.2875, 0.8186, 0.7102], ["Zr", 0.4091, 0.7311, 0.6005], ["O", 0.6364, 0.7376, 0.8715], ["O", 0.4217, 0.9969, 0.8417], ["Ca", 0.793, 0.7024, 0.6367], ["O", 0.9907, 0.6544, 0.7675], ["Ca", 0.1039, 0.0282, 0.7706], ["O", 0.068, 0.8653, 0.9277], ["Zr", 0.9676, 0.7365, 0.8943], ["O", 0.9423, 0.0897, 0.6381], ["O", 0.4086, 0.1011, 0.631], ["O", 0.0943, 0.7804, 0.8297], ["O", 0.7833, 0.2042, 0.5932], ["O", 0.959, 0.1478, 0.8007], ["O", 0.7482, 0.3905, 0.7415], ["O", 0.0599, 0.0657, 0.476], ["Ca", 0.2371, 0.4812, 0.4987], ["Zr", 0.6525, 0.6011, 0.9148], ["Ca", 0.7545, 0.9724, 0.7395], ["Zr", 0.2123, 0.7742, 0.9356], ["O", 0.1957, 0.2327, 0.7996], ["O", 0.8208, 0.9935, 0.5421], ["O", 0.1321, 0.6476, 0.9015], ["O", 0.3669, 0.8662, 0.4457], ["O", 0.6802, 0.3017, 0.6641], ["O", 0.8728, 0.1579, 0.7145], ["O", 0.8235, 0.6945, 0.9233], ["O", 0.2116, 0.4112, 0.9371], ["O", 0.1383, 0.0634, 0.7035], ["O", 0.1968, 0.0042, 0.8319], ["O", 0.2008, 0.5074, 0.767], ["Zr", 0.9263, 0.1041, 0.5751], ["O", 0.8219, 0.0465, 0.9388], ["O", 0.137, 0.3088, 0.722], ["Zr", 0.5332, 0.4016, 0.8354], ["O", 0.5742, 0.5528, 0.8033], ["Zr", 0.6178, 0.6429, 0.5266], ["O", 0.1936, 0.2747, 0.4866], ["O", 0.1049, 0.4467, 0.8518], ["O", 0.6437, 0.9383, 0.8031], ["O", 0.17, 0.21, 0.8809], ["O", 0.3074, 0.046, 0.9467], ["Ca", 0.288, 0.5067, 0.8812], ["O", 0.6913, 0.1554, 0.7756], ["O", 0.7757, 0.1946, 0.4823], ["O", 0.1387, 0.5138, 0.5555], ["O", 0.5184, 0.2688, 0.5711], ["Zr", 0.2631, 0.2294, 0.9366], ["O", 0.9396, 0.3545, 0.669], ["O", 0.451, 0.2154, 0.8073], ["O", 0.6728, 0.5469, 0.6584], ["O", 0.9291, 0.631, 0.8434], ["O", 0.3429, 0.8194, 0.9783], ["Zr", 0.3866, 0.585, 0.7828], ["O", 0.0853, 0.0118, 0.5689], ["O", 0.2349, 0.7594, 0.6006], ["O", 0.6663, 0.8212, 0.5005], ["O", 0.5704, 0.0189, 0.4579], ["Ca", 0.9938, 0.2579, 0.4816], ["O", 0.6105, 0.0553, 0.8835], ["O", 0.6546, 0.4849, 0.5469], ["O", 0.5935, 0.0478, 0.5369], ["Zr", 0.6723, 0.9118, 0.5708], ["O", 0.6523, 0.2736, 0.8472], ["Zr", 0.0367, 0.2024, 0.6826], ["Ca", 0.012, 0.4211, 0.9201], ["Ca", 0.7251, 0.9008, 0.9053], ["O", 0.6856, 0.7328, 0.5776], ["O", 0.8369, 0.929, 0.4505], ["Ca", 0.4758, 0.5848, 0.6832], ["O", 0.1193, 0.7907, 0.6881], ["O", 0.3907, 0.4259, 0.4566], ["O", 0.7633, 0.7319, 0.7851], ["Ca", 0.8096, 0.5375, 0.7871], ["Zr", 0.1181, 0.623, 0.6011], ["O", 0.2734, 0.2121, 0.5644], ["Zr", 0.4418, 0.9927, 0.9066], ["Zr", 0.3016, 0.146, 0.8405], ["O", 0.324, 0.8397, 0.8913], ["O", 0.4282, 0.4446, 0.7426], ["O", 0.1468, 0.6519, 0.9813], ["O", 0.3318, 0.0271, 0.5259], ["Zr", 0.7883, 0.4378, 0.6846], ["O", 0.4283, 0.7726, 0.6609], ["O", 0.3768, 0.3091, 0.9778], ["Zr", 0.8423, 0.2409, 0.7682], ["Zr", 0.429, 0.1242, 0.5708], ["Ca", 0.0064, 0.0732, 0.9159], ["O", 0.3714, 0.2283, 0.7185], ["O", 0.3598, 0.6696, 0.7298], ["Zr", 0.1776, 0.1083, 0.5264], ["Ca", 0.0811, 0.8948, 0.6247], ["Zr", 0.2964, 0.1258, 0.6784], ["O", 0.9098, 0.4095, 0.4506], ["O", 0.8985, 0.5907, 0.6948], ["Ca", 0.5714, 0.2474, 0.7244], ["O", 0.7375, 0.455, 0.9329], ["O", 0.4385, 0.5666, 0.617], ["Ca", 0.0794, 0.4903, 0.7034], ["Ca", 0.5235, 0.9527, 0.6564], ["O", 0.1384, 0.5938, 0.4516], ["O", 0.5504, 0.905, 0.9431], ["O", 0.6077, 0.6079, 0.4622], ["Zr", 0.2797, 0.8436, 0.8264], ["O", 0.979, 0.725, 0.6136], ["O", 0.019, 0.2292, 0.5482], ["O", 0.5687, 0.6605, 0.9602], ["O", 0.1718, 0.2138, 0.6442], ["Zr", 0.5854, 0.1033, 0.8259], ["O", 0.9473, 0.8953, 0.7587], ["O", 0.6444, 0.0755, 0.6934], ["O", 0.8879, 0.8706, 0.8627], ["O", 0.2691, 0.6457, 0.8281], ["O", 0.3647, 0.9714, 0.6988], ["O", 0.3934, 0.1778, 0.8938], ["Zr", 0.1013, 0.5907, 0.8146], ["Ca", 0.5757, 0.4298, 0.6071], ["O", 0.146, 0.5057, 0.6416], ["Zr", 0.7616, 0.1405, 0.6525], ["O", 0.5208, 0.4937, 0.8857], ["Ca", 0.7333, 0.2316, 0.9123], ["Zr", 0.9584, 0.7564, 0.714], ["O", 0.4396, 0.7613, 0.8015], ["Ca", 0.6848, 0.2808, 0.5387], ["O", 0.9365, 0.2577, 0.8851], ["Zr", 0.0361, 0.2802, 0.8365], ["Zr", 0.2822, 0.3399, 0.7586], ["Zr", 0.6102, 0.7678, 0.8145], ["Ca", 0.4567, 0.8894, 0.5056], ["O", 0.9276, 0.3786, 0.7979], ["O", 0.8241, 0.8324, 0.6899], ["O", 0.71, 0.9821, 0.6231], ["O", 0.4944, 0.8951, 0.5869], ["O", 0.3618, 0.4274, 0.8211], ["O", 0.6205, 0.1802, 0.9714], ["Ca", 0.1497, 0.342, 0.5931], ["O", 0.9164, 0.3456, 0.9745], ["Zr", 0.7209, 0.0215, 0.4869]]}, "structure_after_r2scan": {"lattice_angstrom": [[11.355, 0.0, 0.0], [0.0, 11.355, 0.0], [0.0, 0.0, 33.146]], "sites_fractional": [["Ga", 0.9799, 0.9945, 0.4338], ["In", 0.286, 0.2861, 0.4325], ["Ga", 0.0116, 0.5163, 0.4238], ["In", 0.2388, 0.7397, 0.4246], ["Ga", 0.4683, 0.9659, 0.4176], ["In", 0.7795, 0.2951, 0.4258], ["Ga", 0.5036, 0.5152, 0.4303], ["In", 0.7217, 0.7623, 0.439], ["P", 0.1223, 0.3736, 0.3855], ["P", 0.3806, 0.1321, 0.3869], ["P", 0.1002, 0.8765, 0.3888], ["P", 0.3884, 0.6278, 0.3839], ["P", 0.6122, 0.3812, 0.3878], ["P", 0.891, 0.1364, 0.3867], ["P", 0.612, 0.8636, 0.3814], ["P", 0.8763, 0.6435, 0.3911], ["Ga", 0.006, 0.2524, 0.3423], ["In", 0.243, 0.0001, 0.345], ["Ga", 0.9941, 0.7517, 0.3438], ["In", 0.2522, 0.5002, 0.3425], ["Ga", 0.501, 0.2497, 0.343], ["In", 0.7527, 0.0035, 0.3448], ["Ga", 0.4983, 0.7461, 0.3399], ["In", 0.7537, 0.5076, 0.3449], ["P", 0.1144, 0.125, 0.2997], ["P", 0.3856, 0.375, 0.2997], ["P", 0.1144, 0.625, 0.2997], ["P", 0.3856, 0.875, 0.2997], ["P", 0.6144, 0.125, 0.2997], ["P", 0.8856, 0.375, 0.2997], ["P", 0.6144, 0.625, 0.2997], ["P", 0.8856, 0.875, 0.2997], ["Ga", 0.0, 0.0, 0.2569], ["In", 0.25, 0.25, 0.2569], ["Ga", 0.0, 0.5, 0.2569], ["In", 0.25, 0.75, 0.2569], ["Ga", 0.5, 0.0, 0.2569], ["In", 0.75, 0.25, 0.2569], ["Ga", 0.5, 0.5, 0.2569], ["In", 0.75, 0.75, 0.2569], ["P", 0.1144, 0.375, 0.2141], ["P", 0.3856, 0.125, 0.2141], ["P", 0.1144, 0.875, 0.2141], ["P", 0.3856, 0.625, 0.2141], ["P", 0.6144, 0.375, 0.2141], ["P", 0.8856, 0.125, 0.2141], ["P", 0.6144, 0.875, 0.2141], ["P", 0.8856, 0.625, 0.2141], ["Ga", 0.0, 0.25, 0.1713], ["In", 0.25, 0.0, 0.1713], ["Ga", 0.0, 0.75, 0.1713], ["In", 0.25, 0.5, 0.1713], ["Ga", 0.5, 0.25, 0.1713], ["In", 0.75, 0.0, 0.1713], ["Ga", 0.5, 0.75, 0.1713], ["In", 0.75, 0.5, 0.1713], ["P", 0.1144, 0.125, 0.1285], ["P", 0.3856, 0.375, 0.1285], ["P", 0.1144, 0.625, 0.1285], ["P", 0.3856, 0.875, 0.1285], ["P", 0.6144, 0.125, 0.1285], ["P", 0.8856, 0.375, 0.1285], ["P", 0.6144, 0.625, 0.1285], ["P", 0.8856, 0.875, 0.1285], ["Ga", 0.9975, 0.0006, 0.0868], ["In", 0.2543, 0.2466, 0.0862], ["Ga", 0.0034, 0.4953, 0.0865], ["In", 0.2634, 0.7362, 0.0837], ["Ga", 0.5086, 0.9924, 0.0864], ["In", 0.7527, 0.248, 0.0852], ["Ga", 0.4987, 0.5033, 0.0843], ["In", 0.7486, 0.7505, 0.0821], ["P", 0.1249, 0.3779, 0.0442], ["P", 0.3968, 0.1188, 0.0463], ["P", 0.1185, 0.8797, 0.0446], ["P", 0.3983, 0.6195, 0.037], ["P", 0.6206, 0.38, 0.0426], ["P", 0.8897, 0.1218, 0.0421], ["P", 0.6212, 0.8855, 0.0366], ["P", 0.8828, 0.6083, 0.04], ["Ga", 0.0127, 0.2495, 0.0046], ["In", 0.2785, 0.9816, 0.0044], ["Ga", 0.0436, 0.7101, 0.0161], ["In", 0.2657, 0.4792, 0.9951], ["Ga", 0.5076, 0.2478, 0.0033], ["In", 0.7302, 0.0464, 0.9934], ["Ga", 0.5042, 0.7917, 0.9845], ["In", 0.7787, 0.4499, 0.9936], ["Zr", 0.918, 0.7965, 0.8081], ["O", 0.2403, 0.8669, 0.7658], ["O", 0.1109, 0.1777, 0.9659], ["O", 0.4533, 0.6931, 0.5377], ["Zr", 0.2857, 0.8192, 0.71], ["Zr", 0.4072, 0.7316, 0.5999], ["O", 0.6341, 0.7365, 0.8719], ["O", 0.4202, 0.9971, 0.8413], ["Ca", 0.7897, 0.7035, 0.6364], ["O", 0.987, 0.6541, 0.7672], ["Ca", 0.1021, 0.0272, 0.7702], ["O", 0.0646, 0.8643, 0.9283], ["Zr", 0.9649, 0.7356, 0.8944], ["O", 0.9398, 0.0902, 0.6375], ["O", 0.4053, 0.1028, 0.6306], ["O", 0.092, 0.7801, 0.8288], ["O", 0.7819, 0.2065, 0.5931], ["O", 0.9585, 0.1484, 0.7997], ["O", 0.7476, 0.391, 0.7412], ["O", 0.0579, 0.0647, 0.4761], ["Ca", 0.2344, 0.482, 0.498], ["Zr", 0.6494, 0.5988, 0.9147], ["Ca", 0.7532, 0.9738, 0.7392], ["Zr", 0.2095, 0.7741, 0.9358], ["O", 0.1946, 0.2317, 0.7989], ["O", 0.8173, 0.9951, 0.5418], ["O", 0.1292, 0.6477, 0.9016], ["O", 0.3656, 0.8654, 0.4453], ["O", 0.6772, 0.3018, 0.6641], ["O", 0.87, 0.1565, 0.7138], ["O", 0.8223, 0.6921, 0.9237], ["O", 0.2117, 0.4116, 0.9366], ["O", 0.1352, 0.0637, 0.7029], ["O", 0.1946, 0.0043, 0.8318], ["O", 0.1982, 0.5081, 0.7663], ["Zr", 0.9233, 0.1053, 0.5746], ["O", 0.821, 0.0459, 0.9389], ["O", 0.1341, 0.3087, 0.7214], ["Zr", 0.5298, 0.3994, 0.8355], ["O", 0.5714, 0.5518, 0.8037], ["Zr", 0.616, 0.6434, 0.5264], ["O", 0.1919, 0.2756, 0.4863], ["O", 0.1028, 0.447, 0.8511], ["O", 0.6421, 0.9379, 0.8028], ["O", 0.1709, 0.2131, 0.8803], ["O", 0.3095, 0.0476, 0.9466], ["Ca", 0.2852, 0.5061, 0.8806], ["O", 0.6904, 0.1562, 0.7757], ["O", 0.7736, 0.1954, 0.4818], ["O", 0.1363, 0.5151, 0.555], ["O", 0.5172, 0.2683, 0.5709], ["Zr", 0.265, 0.2297, 0.9363], ["O", 0.9363, 0.3541, 0.6688], ["O", 0.4497, 0.2151, 0.8072], ["O", 0.67, 0.5472, 0.6579], ["O", 0.9278, 0.6305, 0.8435], ["O", 0.3403, 0.8194, 0.9782], ["Zr", 0.3849, 0.5851, 0.7826], ["O", 0.0816, 0.0123, 0.5687], ["O", 0.2328, 0.7594, 0.6002], ["O", 0.6655, 0.8214, 0.5012], ["O", 0.5688, 0.0172, 0.4574], ["Ca", 0.9926, 0.2578, 0.4805], ["O", 0.609, 0.0519, 0.8835], ["O", 0.6523, 0.4854, 0.547], ["O", 0.5904, 0.0477, 0.5362], ["Zr", 0.6689, 0.9125, 0.5701], ["O", 0.6491, 0.2724, 0.8477], ["Zr", 0.0337, 0.2017, 0.6818], ["Ca", 0.0131, 0.4207, 0.9196], ["Ca", 0.7235, 0.8995, 0.9063], ["O", 0.6818, 0.7339, 0.5779], ["O", 0.8348, 0.9287, 0.4506], ["Ca", 0.4732, 0.5853, 0.6826], ["O", 0.1172, 0.7895, 0.6883], ["O", 0.3892, 0.4273, 0.4564], ["O", 0.76, 0.73, 0.7853], ["Ca", 0.806, 0.536, 0.7875], ["Zr", 0.1152, 0.6243, 0.6004], ["O", 0.2711, 0.2126, 0.5641], ["Zr", 0.4402, 0.991, 0.9063], ["Zr", 0.3001, 0.1459, 0.8402], ["O", 0.3205, 0.84, 0.8913], ["O", 0.425, 0.4461, 0.7419], ["O", 0.1488, 0.6487, 0.9815], ["O", 0.3285, 0.0268, 0.5257], ["Zr", 0.7854, 0.4388, 0.6844], ["O", 0.4262, 0.7727, 0.6603], ["O", 0.3768, 0.3106, 0.9774], ["Zr", 0.8413, 0.2411, 0.7676], ["Zr", 0.4261, 0.1244, 0.5704], ["Ca", 0.0056, 0.0717, 0.9168], ["O", 0.3697, 0.2291, 0.7182], ["O", 0.3617, 0.6725, 0.7301], ["Zr", 0.1747, 0.1087, 0.526], ["Ca", 0.0788, 0.8967, 0.6243], ["Zr", 0.2935, 0.1277, 0.6781], ["O", 0.9083, 0.4108, 0.4501], ["O", 0.8956, 0.5912, 0.6943], ["Ca", 0.57, 0.247, 0.7244], ["O", 0.7352, 0.4525, 0.9324], ["O", 0.4358, 0.5668, 0.6163], ["Ca", 0.0767, 0.4903, 0.7027], ["Ca", 0.5204, 0.9539, 0.656], ["O", 0.1366, 0.5948, 0.451], ["O", 0.5472, 0.9039, 0.9435], ["O", 0.6061, 0.6101, 0.4623], ["Zr", 0.277, 0.8427, 0.8263], ["O", 0.9765, 0.7268, 0.613], ["O", 0.0166, 0.2295, 0.5475], ["O", 0.568, 0.6597, 0.9602], ["O", 0.1687, 0.2146, 0.6436], ["Zr", 0.5836, 0.1023, 0.826], ["O", 0.9447, 0.8943, 0.7587], ["O", 0.6414, 0.0762, 0.6931], ["O", 0.8848, 0.8688, 0.8627], ["O", 0.2667, 0.6449, 0.8279], ["O", 0.3615, 0.9724, 0.698], ["O", 0.3939, 0.1785, 0.8933], ["Zr", 0.0987, 0.5909, 0.8139], ["Ca", 0.5729, 0.4287, 0.6071], ["O", 0.1442, 0.5071, 0.6408], ["Zr", 0.7592, 0.1411, 0.6523], ["O", 0.5173, 0.4923, 0.8856], ["Ca", 0.7331, 0.2319, 0.9124], ["Zr", 0.9556, 0.7563, 0.7138], ["O", 0.4375, 0.7606, 0.8021], ["Ca", 0.6827, 0.2825, 0.538], ["O", 0.9362, 0.2563, 0.8845], ["Zr", 0.0352, 0.2795, 0.836], ["Zr", 0.2798, 0.3406, 0.7581], ["Zr", 0.6081, 0.7677, 0.815], ["Ca", 0.4543, 0.8907, 0.505], ["O", 0.9243, 0.3779, 0.7982], ["O", 0.8207, 0.832, 0.6901], ["O", 0.7078, 0.9834, 0.6223], ["O", 0.4912, 0.8964, 0.5867], ["O", 0.3592, 0.4262, 0.8204], ["O", 0.6218, 0.1817, 0.9715], ["Ca", 0.1477, 0.3429, 0.5924], ["O", 0.9167, 0.3447, 0.9737], ["Zr", 0.7189, 0.0227, 0.4865]]}, "definitions": "The barrier for holes is the channel's valence edge less the insulator's, and that for electrons is the insulator's conduction edge less the channel's. By our own rule, the glass's valence edge passes over one filled level for every 20 anions, which in oxides usually puts it 0.2 to 0.7 eV under the highest, and with nitrogen can put it further. Its conduction edge passes over up to as many empty levels that are spread over fewer than ten atoms.", "run_times": ["r²SCAN and HSE06 on the channel's crystal in our DFT code (8 atoms): 85 s on 16 vCPUs (Intel Xeon).", "melt, quench and vibrations of the glass with PET-MAD, 6 runs (104 atoms): 931 to 984 s each on 4 vCPUs (Intel Xeon).", "r²SCAN relaxation of the glass in our DFT code, 6 runs (104 atoms): 106 to 472 s each on 16 vCPUs (AMD EPYC, Intel Xeon).", "levels of the glass in our DFT code, once with HSE06 and twice with dielectric-dependent PBE0, 6 runs (104 atoms): 231 to 384 s each on 16 vCPUs (AMD EPYC).", "melt and quench of the insulator on the channel with PET-MAD, 10 runs (230 atoms): 669 to 1,223 s each on 16 vCPUs (AMD EPYC, Intel Xeon).", "r²SCAN relaxation of the stack in our DFT code, 10 runs (230 atoms): 146 to 464 s each on 16 vCPUs (AMD EPYC, Intel Xeon)."]}